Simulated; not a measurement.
{"formula": "Rb4Pu3O10", "space_group": "P2_1/c", "property": "relaxed structure and formation energy", "method": {"name": "r²SCAN+U (U = 1 eV on Pu)", "program": "dft", "known_error": "On 18 oxides and halides of Np and Pu in our tests, each left out of the fit of its elements' energies, it missed measured formation enthalpies by 0.04 eV per atom on average, but, partly against estimated enthalpies, it put some halides 0.05 to 0.27 too low."}, "notes": ["A learned potential took the relaxation's first steps, and DFT finished it. No distortion of lower symmetry was looked for, except any that an order of spins or orbitals brings, so the crystal may be unstable against one.", "The values with spin–orbit coupling rest on a further run, with no atom moved and the spins started along c. All the others leave it out.", "The hull is built from a list of measured and predicted phases of these elements, in the same method. Most of those were relaxed by a learned potential and then loosely by DFT, which in a few left the potential's cell as it was.", "The energies of the metals with a U, and of O₂, F₂ and Cl₂, each have a shift that is fitted to measured formation enthalpies.", "The density takes Pu's mass number as 244.", "A label such as Rb1 counts that element's sites, in the structure's order.", "The crystal's structure is within 0.1 Å of space group Cmce.", "The formation energy is relative to bcc Rb, Pu's fitted energy and O₂'s fitted energy.", "Our list of phases has no other structure of this formula, so none was compared.", "The moments on plutonium are the spins alone, without the orbital moment, which opposes the spin and is usually as large or larger. The real moments on plutonium, and their order, may be quite different, or they may vanish.", "Plutonium has no stable isotope, so this crystal is radioactive.", "Its band edges weren't searched for again with spin–orbit coupling, so its gap with that may be too wide. Its two gaps alone don't show whether spin–orbit coupling has inverted the bands.", "The formation energy isn't corrected for spin–orbit coupling.", "In our tests on NpO₂ and PuO₂, the gap in r²SCAN+U was 0.9 to 1.4 eV too narrow (against the measured gaps in McCleskey et al., J. Appl. Phys. 113, 013515, 2013).", "With spin–orbit coupling a gap in r²SCAN+U is usually too narrow, unless the bands are inverted, so it needn't be nearer the real one than the gap without.", "r²SCAN+U can choose the wrong magnetic order, or give one to a crystal that really has none."], "caution": "Some of these results are doubtful; see the notes after them.", "structure": {"cell": {"a": 15.866, "b": 6.145, "c": 6.146, "beta": 101.1}, "sites": [["Rb", "4e", 0.1377, 0.0009, 0.5685], ["Rb", "4e", 0.4118, 0.5005, 0.2056], ["Pu", "2a", 0, 0, 0], ["Pu", "4e", 0.2783, 0.5, 0.6386], ["O", "4e", 0.0009, 0.2481, 0.2469], ["O", "4e", 0.1542, 0.003, 0.0746], ["O", "4e", 0.2794, 0.2367, 0.9], ["O", "4e", 0.2795, 0.7368, 0.8793], ["O", "4e", 0.4004, 0.5031, 0.7021]], "relaxed_in": "r²SCAN+U (U = 1 eV on Pu)", "before_relaxation": {"source": "a calculated one from the Alexandria database", "space_group": "I4/mmm", "cell": {"a": 4.326, "c": 31.486}, "sites": [["Rb", "4e", 0, 0, 0.2938], ["Rb", "4e", 0, 0, 0.4306], ["Pu", "2a", 0, 0, 0], ["Pu", "4e", 0, 0, 0.137], ["O", "4c", 0, 0.5, 0], ["O", "4e", 0, 0, 0.0719], ["O", "4e", 0, 0, 0.1989], ["O", "8g", 0, 0.5, 0.1371]]}}, "values": {"formation_energy_eV_per_atom": -2.596, "energy_above_hull_meV_per_atom": 52, "band_gap_eV": 0.35, "gap_is_direct": true, "least_direct_gap_eV": 0.35, "density_g_per_cm3": 6.97, "volume_Å3_per_atom": 17.29, "magnetic_order": "ferromagnetic", "kind_of_order_is_decided_in_this_method": false, "net_moment_μB_per_formula_unit": 8.0, "band_gap_with_spin_orbit_eV": 0.12, "dimensions_of_bonding": 3, "is_polar": false, "nearest_neighbours_Å": {"Pu–O": 1.9, "Rb–O": 2.92}, "neighbours": {"Rb1": "12 O at 3.03 to 3.11 Å [RbO₁₂ cuboctahedron]", "Rb2": "9 O at 2.92 to 3.10 Å", "Pu1": "6 O (2 at 2.15, 2 at 2.20 and 2 at 2.40 Å) [PuO₆ octahedron, uneven bonds]", "Pu2": "6 O at 1.90 to 2.28 Å [PuO₆ octahedron, uneven bonds]", "O1, O3 and O4": "2 Pu at 2.07 to 2.28 Å (179° apart) and 4 Rb at 2.98 to 3.11 Å", "O2": "2 Pu at 1.93 and 2.40 Å (179° apart) and 4 Rb at 3.06 to 3.11 Å", "O5": "1 Pu at 1.90 Å and 5 Rb at 2.92 to 3.10 Å"}, "shortest_distances_of_other_pairs_Å": {"Rb–Pu": 3.71}, "lowest_mixture_of_other_formulas": [{"formula": "Rb2PuO4", "space_group": "I4/mmm", "share_of_atoms": 0.824, "formation_energy_eV_per_atom": -2.441, "structure_is_from": "the Materials Project"}, {"formula": "PuO2", "space_group": "Fm-3m", "share_of_atoms": 0.176, "formation_energy_eV_per_atom": -3.613, "structure_is_from": "the Materials Project"}], "energy_above_that_mixture_meV_per_atom": 52}, "notes_on_the_results": {"notes": ["The crystal's relaxation began in space group I4/mmm with 17 atoms in the primitive cell, and didn't keep that symmetry.", "Through its 6 O, Pu1 shares corners with 6 Pu (Pu–O–Pu 179°). Through its 6 O, Pu2 shares corners with 5 Pu (Pu–O–Pu 179°). That count leaves out Rb.", "The magnetic order is undecided, since an order that lay near or below parallel spins in rougher runs has no final run on this structure.", "Occupations of the f shells' natural orbitals, out of 1 for each spin, with U = 1 eV on Pu: Pu1, majority 0.99, 0.98 × 2, 0.97, 0.22, 0.21, 0.09 and minority 0.15, 0.14, 0.07, 0.05, 0.04, 0.03, 0.00; Pu2, majority 0.99, 0.98, 0.58, 0.42, 0.28, 0.23, 0.18 and minority 0.39, 0.26, 0.19, 0.15, 0.13, 0.09, 0.00. These 5f orbitals are found without spin–orbit coupling, which would mix them, so the real states are combinations of them.", "The electrons with a U may settle in several states, and this is the lowest that a search found in this cell. The orbitals with a U have less symmetry than the starting structure, and the atoms were free to follow. An order of f orbitals can distort a crystal far more here than it really does.", "The band gap is direct, at Γ. Both edges of the gap belong to the majority spin."]}, "run_times": {"relaxation_and_ground_state": ["The learned potential PET-OMat, first guess at the structure, which DFT may not use (17 atoms): 10 s on 4 vCPUs (Intel Xeon).", "r²SCAN+U single point, 4 runs (17 atoms, 49 k-points, spin-polarised): 81 s to 3.3 min each on 4 vCPUs (Intel Xeon), summing to 7.6 min.", "r²SCAN+U single point, 31 runs (spin-polarised): from 25 s (17 atoms, 72 k-points, light settings) to 28 min (34 atoms, 36 k-points, light settings) on 16 vCPUs, summing to 2.9 h.", "r²SCAN+U search for the lowest filling of the orbitals, 2 runs (17 atoms, spin-polarised, light settings): 6.4 min (12 k-points) and 26 min (25 k-points) on 4 vCPUs (Intel Xeon).", "r²SCAN+U search for the lowest filling of the orbitals (34 atoms, 9 k-points, spin-polarised, light settings): 5.3 min on 16 vCPUs (Intel Xeon).", "r²SCAN+U relaxation, 4 runs (17 atoms, spin-polarised): from 8.4 min (144 k-points, 5 steps) to 18 min (144 k-points, 9 steps) on 16 vCPUs (Intel Xeon), summing to 54 min.", "r²SCAN+U relaxation, 16 runs (34 atoms, spin-polarised): from 20 min (72 k-points, 2 steps) to 4.5 h (72 k-points, 24 steps) on 32 vCPUs, summing to 22 h.", "r²SCAN+U single point, with its SCF unconverged, 2 runs (34 atoms, 36 k-points, spin-polarised, light settings): 5.6 to 9.5 min each on 16 vCPUs (Intel Xeon).", "r²SCAN+U relaxation, with its SCF unconverged, 16 runs (34 atoms, spin-polarised): from 4.4 min (36 k-points) to 30 min (72 k-points) on 16 vCPUs, summing to 3.3 h.", "r²SCAN+U single point with band energies, 3 runs (34 atoms, spin-polarised): from 1.8 min (24 k-points, bands at 14 k-points) to 7.7 min (72 k-points, bands at 154 k-points) on 16 vCPUs (Intel Xeon), summing to 14 min.", "r²SCAN+U+SOC single point with band energies, with its SCF unconverged, 2 runs (34 atoms, 24 k-points, bands at 14 k-points): 61 to 64 min each on 16 vCPUs (Intel Xeon).", "r²SCAN+U+SOC single point with band energies (34 atoms, 24 k-points, bands at 14 k-points): 2.0 h on 32 vCPUs (Intel Xeon).", "Together these used 914 vCPU-hours."]}}